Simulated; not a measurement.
{"formula": "CaIrGe2", "space_group": "Cmcm", "property": "plasma frequency and Fermi velocity", "method": {"name": "r²SCAN", "program": "The DFT code and BoltzTraP2 26.3.1", "known_error": "In our tests on 28 metals, its plasma frequencies missed the measured ones by 13% in the median and were mostly too high, most of all in the magnets Fe and FeSn, at 1.7 and 2.6 times the measured."}, "notes": ["BoltzTraP2 interpolated the bands from 216 irreducible k-points. The sums over the Fermi surface are at 300 K, without spin–orbit coupling. The plasma frequency is Drude's, unscreened. All electrons are taken to have one mean free path λ, which isn't calculated. Correlations that make electrons heavier are left out."], "structure": {"cell": {"a": 4.397, "b": 17.584, "c": 4.138}, "sites": [["Ca", "4c", 0, 0.1073, 0.25], ["Ir", "4c", 0, 0.3221, 0.25], ["Ge", "4c", 0, 0.4588, 0.25], ["Ge", "4c", 0, 0.7537, 0.25]], "relaxed_in": "r²SCAN", "starting_structure": "a calculated one from the Open Quantum Materials Database"}, "values": {"plasma_frequency_eV": 4.84, "rms_fermi_velocity_1e5_m_per_s": 6.52, "resistivity_times_mean_free_path_1e-16_ohm_m2": 14.5, "lowest_plasma_frequency_eV": 3.41, "highest_plasma_frequency_eV": 5.91, "resistivity_times_mean_free_path_along_best_axis_1e-16_ohm_m2": 9.74, "resistivity_times_mean_free_path_along_worst_axis_1e-16_ohm_m2": 26.1}, "ground_state": {"method": "r²SCAN", "program": "dft", "energy_above_hull_meV_per_atom": 23, "magnetic_order": "none"}, "notes_on_the_results": {"notes": ["The plasma frequency is 5.91 eV along c, 4.87 along a and 3.41 along b, with a root mean square of 4.84. On their own k-mesh, these sums have 0.42 states per eV and atom at the Fermi level.", "The resistivity times λ is 9.74 × 10⁻¹⁶ Ω m² along c, 15.1 along a and 26.1 along b, with a harmonic mean of 14.5."]}, "run_times": {"this_property": ["r²SCAN single point with band energies (8 atoms, 270 k-points, bands at 88 k-points): 24 s on 4 vCPUs (AMD EPYC).", "r²SCAN single point with band energies, 2 runs (8 atoms, 270 k-points): 9 s (bands at 216 k-points) and 11 s (bands at 320 k-points) on 16 vCPUs (AMD EPYC).", "BoltzTraP2, band interpolation and Boltzmann transport, 2 runs (8 atoms, 6 bands): 6 s (88 irreducible k-points) and 6 s (216 irreducible k-points) on 4 vCPUs (Intel Xeon).", "Together these used 7.7 vCPU-minutes."]}}